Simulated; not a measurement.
{"formula": "HfIrPdAl", "space_group": "F-43m", "property": "orbital make-up of the electronic states", "method": {"name": "r²SCAN, with Löwdin's projections of the states", "program": "our DFT code", "known_error": "In our tests on 61 crystals, our DFT code and VASP agreed within 0.05 eV on a centre and 1 point on a share nine times in ten, but another choice of orbitals often changes a share by 10 to 60% of itself, and typically moves a centre by 0.1 eV, or by 0.3 for an early metal's d and 0.7 for a metal's p."}, "notes": ["Our DFT code projects the states on free atoms' orbitals, made orthogonal by Löwdin's method, and our own script averages over energy, so counts and shares are approximate.", "A shell's centre is the mean energy of the middle 80% of its filled states, over all its element's atoms, and its marks are the means around their 10% and 90% points. Its count includes its share of the bonds, so a formally empty shell has one too.", "Energies are from the Fermi level, and states are counted down to −12 eV, or −17 for Hf 5d and Al 3p. A shell may have gaps between its marks, so its centre is a mean and needn't be a level. Weight in a distant band can pull a mark far out, and the centre too.", "Densities of states are of both spins, and are converged to about 5%, except beside narrow peaks and in dips. Those at the Fermi level are averaged over about 0.1 eV, so beside a steep edge they take in its tail.", "The rest of the states lies in shells that aren't named, such as most elements' outer s, or in no orbital, as between the atoms. Most metals' empty p shells aren't projected on, so their neighbours' counts and shares take in part of that weight.", "These states are calculated without spin–orbit coupling, which would split Hf 5d and Ir 5d."], "structure": {"cell": {"a": 6.341}, "sites": [["Hf", "4a", 0, 0, 0], ["Ir", "4c", 0.25, 0.25, 0.25], ["Pd", "4d", 0.75, 0.75, 0.75], ["Al", "4b", 0.5, 0.5, 0.5]], "relaxed_in": "r²SCAN", "starting_structure": "a calculated one from the Alexandria database"}, "values": {"filled_shells": {"Hf 5d": {"electrons_per_atom": 2.9, "centre_eV": -3.65, "lower_mark_eV": -6.4, "upper_mark_eV": -0.7}, "Ir 5d": {"electrons_per_atom": 8.0, "centre_eV": -3.38, "lower_mark_eV": -5.3, "upper_mark_eV": -1.7}, "Pd 4d": {"electrons_per_atom": 9.2, "centre_eV": -4.13, "lower_mark_eV": -5.6, "upper_mark_eV": -2.1}, "Al 3p": {"electrons_per_atom": 2.3, "centre_eV": -4.04, "lower_mark_eV": -6.7, "upper_mark_eV": -0.8}}, "states_at_the_fermi_level_per_eV_per_atom": 0.5, "mean_states_per_eV_per_atom_in_ranges_from_the_fermi_level": {"−1.5 to 0 eV": 0.37, "−0.3 to 0 eV": 0.42, "0 to 0.3 eV": 0.57, "0 to 1.5 eV": 0.42}, "shares_at_the_fermi_level_percent": {"Hf 5d": 26, "Ir 5d": 25, "Al 3p": 20, "Pd 4d": 17, "the rest": 12}, "states_at_the_fermi_level_per_eV_per_atom_of_its_element": {"Hf 5d": 0.51, "Ir 5d": 0.5, "Pd 4d": 0.34, "Al 3p": 0.4}}, "ground_state": {"method": "r²SCAN", "program": "our DFT code", "energy_above_hull_meV_per_atom": 48, "magnetic_order": "none"}, "notes_on_the_results": {"notes": ["Within 1.5 eV of the Fermi level the density of states, per eV and atom and averaged over about 0.1 eV, is highest (0.63) at −0.65 eV. It stays above half of that from −0.97 to +0.88 eV. Within 1.5 eV of the Fermi level it is lowest (0.11) at −1.25 eV."]}, "run_times": {"this_property": ["Our DFT code, r²SCAN single point with density of states (4 atoms, 10×10×10 k-mesh, 18×18×18 k-mesh for the density of states): 24 s on 4 vCPUs (AMD EPYC)."]}}